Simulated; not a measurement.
{"formula": "Mg2ZrIn4Sn", "space_group": "I4/mmm", "property": "Mössbauer parameters", "of": {"nucleus": "119Sn"}, "method": {"name": "r²SCAN", "program": "dft", "known_error": "In our tests its isomer shifts missed 27 measured ones by 0.12 mm/s on average, and its splittings were typically a quarter off, and too large for tin(II)."}, "notes": ["The parameters are for atoms at rest. Velocities are for the γ ray of 23.87 keV. The splitting has the sign of eQVzz, for the excited level's tabulated quadrupole moment Q of −132 mb (Stone, IAEA, INDC(NDS)-0833, 2021).", "The isomer shift is against CaSnO₃ or SnO₂, from the density at the nucleus by a straight line that is fitted to the measured shifts of 27 sites. How well it ranks similar crystals hasn't been tested.", "Spin–orbit coupling is left out, which can move the gradients at and beside In and Sn. In our tests it moved some heavy elements' by next to nothing, and Bi's in Bi₂Se₃ by over half."], "values": {"sites": {"Sn": {"isomer_shift_mm_per_s": 2.86, "quadrupole_splitting_mm_per_s": -0.18, "Vzz_1e21_V_per_m2": 2.19, "asymmetry": 0, "Vzz_axis": "along c"}}}, "structure": {"cell": {"a": 6.453, "c": 8.866}, "sites": [["Mg", "4c", 0, 0.5, 0], ["Zr", "2a", 0, 0, 0], ["In", "8f", 0.25, 0.25, 0.25], ["Sn", "2b", 0, 0, 0.5]], "relaxed_in": "r²SCAN", "starting_structure": "a calculated one from the Alexandria database"}, "ground_state": {"method": "r²SCAN", "program": "dft", "energy_above_hull_meV_per_atom": 140, "magnetic_order": "none"}, "notes_on_the_results": {"notes": ["By Löwdin's projections, Sn's valence shell holds 1.60 s and 2.56 p electrons, of which the p orbital along the axis of Vzz holds 0.75 electrons, and the two across it 0.90 each on average. These counts move charge from anions to cations, so they compare only between sites with like neighbours, and to about 0.03 electron. In our tests an imbalance of under 0.2 electron followed the gradient poorly. In a few test crystals an s electron was worth about +3.6 mm/s of shift, and a p electron −0.4."]}, "run_times": {"this_property": ["r²SCAN single point with electric field gradients (8 atoms, 13×13×13 k-mesh): 16 s on 16 vCPUs (Intel Xeon).", "r²SCAN single point with electric field gradients (8 atoms, 10×10×10 k-mesh): 24 s on 4 vCPUs (Intel Xeon).", "r²SCAN single point (8 atoms, 8×8×8 k-mesh): 21 s on 4 vCPUs (Intel Xeon).", "Together these used 7.3 vCPU-minutes."]}}